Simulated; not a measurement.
{"formula": "Mg8Ag", "space_group": "I4/mmm", "property": "relaxed structure and formation energy", "method": {"name": "r²SCAN", "program": "dft", "known_error": "On alloys and other crystals with few anions or none in our tests, it missed measured formation enthalpies by 0.05 eV per atom and volumes by 1.5% on average. Its competing phases and elements may have used any of our builds. Put on one zero, their energies agreed within 0.13 meV per atom in nine of ten, but about one magnetic run in fifty ended in another state."}, "notes": ["The hull is built from a list of measured and predicted phases of these elements, in the same method. Most of those were relaxed by a learned potential and then loosely by DFT, which in a few left the potential's cell as it was.", "In our tests the cohesive energies of 22 transition metals missed by 0.4 eV per atom on average, and a compound carries its elements' errors in proportion.", "The states at the Fermi level are averaged over about 0.1 eV.", "A label such as Mg1 counts that element's sites, in the structure's order.", "The formation energy is relative to hcp Mg and fcc Ag.", "Our list of phases has no other structure of this formula, so none was compared."], "caution": "Some of these results are doubtful; see the notes after them.", "structure": {"cell": {"a": 9.778, "c": 4.022}, "sites": [["Mg", "8h", 0.3403, 0.3403, 0], ["Mg", "8i", 0.3312, 0, 0], ["Ag", "2a", 0, 0, 0]], "relaxed_in": "r²SCAN", "before_relaxation": {"source": "a calculated one from the Alexandria database", "space_group": "I4/mmm", "cell": {"a": 11.143, "c": 3.199}, "sites": [["Mg", "8h", 0.3427, 0.3427, 0], ["Mg", "8i", 0.3349, 0, 0], ["Ag", "2a", 0, 0, 0]]}}, "values": {"formation_energy_eV_per_atom": -0.016, "energy_above_hull_meV_per_atom": 45, "cohesive_energy_eV_per_atom": 1.86, "band_gap_eV": 0.0, "states_at_fermi_level_per_eV_per_atom": 0.38, "unenhanced_sommerfeld_coefficient_mJ_per_K2_per_mol_of_atoms": 0.9, "density_g_per_cm3": 2.61, "volume_Å3_per_atom": 21.36, "magnetic_order": "none", "dimensions_of_bonding": 3, "is_polar": false, "nearest_neighbours_Å": {"Mg–Ag": 2.99, "Mg–Mg": 3.05}, "neighbours": {"Mg1": "2 Ag at 2.99 Å and 10 Mg at 3.05 to 3.33 Å [cuboctahedron]", "Mg2": "11 Mg at 3.05 to 3.33 Å and 1 Ag at 3.24 Å [cuboctahedron]", "Ag": "12 Mg (8 at 2.99 and 4 at 3.24 Å) [cuboctahedron]"}, "lowest_mixture_of_other_formulas": [{"formula": "Mg26Ag7", "space_group": "Fm-3", "share_of_atoms": 0.524, "formation_energy_eV_per_atom": -0.117, "structure_is_from": "the Materials Project"}, {"formula": "Mg", "share_of_atoms": 0.476}], "energy_above_that_mixture_meV_per_atom": 45}, "notes_on_the_results": {"notes": ["DFT reaches this structure both by itself and after a learned potential has taken the relaxation's first steps. No distortion of lower symmetry was looked for, except any that an order of spins or orbitals brings, so the crystal may be unstable against one.", "The crystal's relaxation moved far from the starting structure.", "No moments survive from a start with parallel spins."]}, "run_times": {"relaxation_and_ground_state": ["The learned potential PET-MAD, first guess at the structure, which DFT may not use (9 atoms): 13 s on 4 vCPUs (AMD EPYC).", "r²SCAN single point, 5 runs (9 atoms): from 6 s (160 k-points, light settings) to 21 s (648 k-points) on 4 vCPUs (Intel Xeon), summing to 62 s.", "r²SCAN relaxation, 6 runs (9 atoms): from 7 s (81 k-points, 2 steps) to 28 s (192 k-points, 12 steps) on 4 vCPUs (Intel Xeon), summing to 99 s.", "r²SCAN relaxation (9 atoms, 648 k-points, 8 steps): 12 s on 16 vCPUs (AMD EPYC).", "r²SCAN single point with band energies (9 atoms, 320 k-points, bands at 129 k-points): 9 s on 16 vCPUs (Intel Xeon).", "Together these used 17 vCPU-minutes."]}}